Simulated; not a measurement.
{"formula": "Ba2Zn2Bi2O", "space_group": "P6_3/mmc", "property": "vacancy", "of": {"defect": "Ba vacancy", "site": ["Ba", "2a", 0, 0, 0], "charge": 0}, "method": {"name": "r²SCAN+rVV10 supercell, relaxed in a fixed cell", "program": "dft", "known_error": "In 25 pure metals the vacancy's energy was 0.3 eV from the measured one on average and up to 1.1 eV off, and five vacancies other than O's in compounds with a gap were 0.2 to 1.1 eV too low; no alloy or metallic compound was checked, and of magnetic compounds only two oxides, whose O vacancies were 0.3 and 0.9 eV too high."}, "notes": ["It is in a supercell of 56 atoms that repeats every 9.3 Å.", "In the compound the chemical potential of Ba is at most its element's, and wherever it is lower, the vacancy costs less by as much.", "This functional tends to spread holes that may really be localised, with a distortion and a deep level, and no starting structure was made to localise a single one.", "Only the neutral defect was calculated, though in a crystal with a gap a charged one may cost less.", "An element's sites are numbered in the order in which the structure lists them.", "The values leave out spin–orbit coupling.", "The remaining notes are on the crystal's structure and ground state.", "Without spin–orbit coupling, the gap in r²SCAN+rVV10 of a compound of Pb, Bi or Po can be far wider than the real one, as it is in PbTe and Bi₂Te₃."], "structure": {"cell": {"a": 4.666, "c": 20.284}, "sites": [["Ba", "2a", 0, 0, 0], ["Ba", "2b", 0, 0, 0.25], ["Zn", "4f", "1/3", "2/3", 0.1515], ["Bi", "4f", "1/3", "2/3", 0.6126], ["O", "2c", "1/3", "2/3", 0.25]], "relaxed_in": "r²SCAN+rVV10", "starting_structure": "a guess, made by putting other elements into another crystal's structure, and relaxing or resizing it with learned potentials"}, "values": {"formation_energy_with_its_atom_put_in_its_element_eV": 3.81, "the_same_with_no_atom_moved_eV": 3.94, "element_as": "bcc Ba (space group Im-3m)", "change_of_net_moment_muB": null}, "ground_state": {"method": "r²SCAN+rVV10", "program": "dft", "energy_above_hull_meV_per_atom": 0, "magnetic_order": "none"}, "notes_on_the_results": {"notes": ["Of the sites that DFT relaxed, the cheapest is Ba1.", "Relaxing moves the nearest atoms: 6 Bi by 0.07 Å inwards; 6 Zn by under 0.01 Å.", "Its cell was run without spin, so no moment was looked for. The crystal's gap in r²SCAN+rVV10 is 0.10 eV, and the vacancy leaves 2.0 holes in the valence band or near it. Electrons or holes crowd the band of so small a cell, and an estimate of that, 0.49 eV, has been taken off the energy. Even so, the vacancy's energy can lie 0.5 eV from a lone one's.", "A learned potential (PET-OMat) gave DFT its first guesses, and found no other low minimum by pushing the atoms around this vacancy. Also relaxed: Ba2, 1.15 eV higher (its largest move is Zn's 0.28 Å)."]}, "run_times": {"this_property": ["The learned potential PET-OMat, relaxations of a supercell with a vacancy (55 atoms, 2 defect positions): 31 s on 16 vCPUs (AMD EPYC).", "r²SCAN+rVV10 relaxation in a fixed cell, 3 runs (18 k-points): from 28 s (56 atoms, 4 steps) to 33 s (55 atoms, 5 steps) on 16 vCPUs (AMD EPYC), summing to 93 s.", "r²SCAN+rVV10 single point, 4 runs: from 14 s (14 atoms, 588 k-points) to 56 s (55 atoms, 147 k-points) on 16 vCPUs (AMD EPYC), summing to 1.7 min.", "r²SCAN+rVV10 single point (14 atoms, 72 k-points): 13 s on 4 vCPUs (AMD EPYC).", "Together these used 62 vCPU-minutes.", "Its runs, timed or not, include those on the perfect crystal, but not any shared ones behind its element's energy."]}}